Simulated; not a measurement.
{"material": "amorphous Si₀.₇P₀.₃O₂.₁₅ on 4H-SiC", "family": "amorphous insulators on GaN and silicon carbide", "design": {"channel": "4H-SiC", "host": "Si", "guest": "P", "share": 0.3, "nitrogen": 0}, "what": "one periodic stack of amorphous Si₀.₇P₀.₃O₂.₁₅ and 4H-SiC(0001), with two interfaces", "formula": "C120H24O83P10Si143", "method": "Quenched from the melt with the learned potential PET-MAD, and partly relaxed in r²SCAN with the channel's inner planes held. The barriers use this stack's line-up, HSE06 edges for the channel, and dielectric-dependent PBE0 edges for the vibrating glass. The channel is two mirrored halves, whose backs are capped with hydrogen and face each other across a gap.", "check_against_measurements": {"summary": "Barriers for holes were compared with 18 photoemission values from three groups, mostly of simple oxides on GaN. A change of insulator within one group's values was 0.63 eV off, against 1.03 eV for predicting no change, but among the metal oxides alone it was hardly better than predicting no change. Barriers for electrons failed the same check (1.6 eV off, no better than no change), and oxynitrides, the interface's own dipole and the other properties are unchecked.", "properties": {"barrier for holes": {"bar": "missed, with an error in a change of 0.63 eV, where 0.5 was allowed and predicting no change gives 1.03", "least_change_taken_as_resolved": "0.65 eV"}}, "failed": {"barrier for electrons": "an error in a change of 1.63 eV, against a bar of 0.50 and 1.60 for predicting no change"}}, "known_limit": "Against 12 measured cases on GaN and SiC, ten of this method's conduction edges were within about 0.8 eV, as often high as low. MgO's was about 3 eV too low, and that of an oxide of Al and Ti 1.5 eV too high. So a change in the barrier for electrons between insulators was no better than predicting none.", "caveats": ["By our own rule, a cell is partly crystallised if its cations' strongest Bragg peak is over half a perfect crystal's. Glassy ones have 0.15 to 0.4 of it, and some lie between.", "The hybrid's gaps of these glasses can miss those of real films by about 2 eV either way. Silica's is 9.9 eV against a measured 8.9 (Afanas'ev and Stesmans, 2000), and MgO's barriers on GaN are 2.3 eV for holes and 0.1 for electrons, against a measured 1.2 and 2.8 (Supardan and colleagues, 2019)."], "against_photoemission": "This very pair wasn't compared. In the check's SiO₂ on 4H-SiC, the insulator's conduction edge over the channel's valence edge is 0.13 eV above one group's measured value, and the barrier for holes is 0.88 eV above one group's measured value. This design may miss by another amount.", "quench_ps": 13.8, "partly_crystallised": false, "strongest_bragg_peak_of_the_cations": 0.301, "barriers_ev": {"electrons": 2.705, "holes": 3.527}, "r2scan_gap_at_one_k_point_ev": 2.586, "largest_force_left_ev_angstrom": 0.104, "structure_from_learned_potential": {"lattice_angstrom": [[9.228, 5.328, 0.0], [-9.228, 5.328, 0.0], [0.0, 0.0, 44.465]], "sites_fractional": [["Si", 0.999, 0.4984, 0.6165], ["Si", 0.1762, 0.8464, 0.618], ["Si", 0.0003, 0.9943, 0.6194], ["Si", 0.161, 0.3314, 0.6155], ["Si", 0.3371, 0.6625, 0.6185], ["Si", 0.3393, 0.1785, 0.6149], ["Si", 0.5103, 0.5055, 0.612], ["Si", 0.6692, 0.8378, 0.6144], ["Si", 0.5039, 0.0028, 0.616], ["Si", 0.6602, 0.3359, 0.6168], ["Si", 0.841, 0.675, 0.6178], ["Si", 0.8369, 0.1712, 0.615], ["C", 0.1705, 0.6703, 0.6055], ["C", 0.3405, 0.0089, 0.6024], ["C", 0.1648, 0.1654, 0.6034], ["C", 0.3344, 0.498, 0.6027], ["C", 0.4981, 0.8329, 0.6024], ["C", 0.5018, 0.337, 0.5989], ["C", 0.6747, 0.6745, 0.601], ["C", 0.8379, 0.004, 0.6026], ["C", 0.6685, 0.1703, 0.6029], ["C", 0.8332, 0.5025, 0.604], ["C", 0.0066, 0.8357, 0.6022], ["C", 0.0004, 0.3364, 0.6001], ["Si", 0.1673, 0.6675, 0.5609], ["Si", 0.3345, 0.0016, 0.5598], ["Si", 0.1655, 0.1658, 0.5602], ["Si", 0.3328, 0.4994, 0.5597], ["Si", 0.4989, 0.8329, 0.5598], ["Si", 0.5002, 0.3334, 0.5581], ["Si", 0.669, 0.6684, 0.5591], ["Si", 0.8349, 0.0008, 0.5599], ["Si", 0.6668, 0.1674, 0.5599], ["Si", 0.8332, 0.5006, 0.5605], ["Si", 0.0013, 0.8338, 0.5601], ["Si", 0.9998, 0.3337, 0.5588], ["C", 0.1667, 0.5, 0.5456], ["C", 0.3333, 0.8333, 0.5456], ["C", 0.1667, 1.0, 0.5456], ["C", 0.3333, 0.3333, 0.5456], ["C", 0.5, 0.6667, 0.5456], ["C", 0.5, 0.1667, 0.5456], ["C", 0.6667, 0.5, 0.5456], ["C", 0.8333, 0.8333, 0.5456], ["C", 0.6667, 1.0, 0.5456], ["C", 0.8333, 0.3333, 0.5456], ["C", 0.0, 0.6667, 0.5456], ["C", 0.0, 0.1667, 0.5456], ["Si", 0.1667, 0.5, 0.5031], ["Si", 0.3333, 0.8333, 0.5031], ["Si", 0.1667, 1.0, 0.5031], ["Si", 0.3333, 0.3333, 0.5031], ["Si", 0.5, 0.6667, 0.5031], ["Si", 0.5, 0.1667, 0.5031], ["Si", 0.6667, 0.5, 0.5031], ["Si", 0.8333, 0.8333, 0.5031], ["Si", 0.6667, 1.0, 0.5031], ["Si", 0.8333, 0.3333, 0.5031], ["Si", 0.0, 0.6667, 0.5031], ["Si", 0.0, 0.1667, 0.5031], ["C", 0.1667, 0.6667, 0.4889], ["C", 0.3333, 0.0, 0.4889], ["C", 0.1667, 0.1667, 0.4889], ["C", 0.3333, 0.5, 0.4889], ["C", 0.5, 0.8333, 0.4889], ["C", 0.5, 0.3333, 0.4889], ["C", 0.6667, 0.6667, 0.4889], ["C", 0.8333, 0.0, 0.4889], ["C", 0.6667, 0.1667, 0.4889], ["C", 0.8333, 0.5, 0.4889], ["C", 0.0, 0.8333, 0.4889], ["C", 0.0, 0.3333, 0.4889], ["Si", 0.1667, 0.6667, 0.4464], ["Si", 0.3333, 0.0, 0.4464], ["Si", 0.1667, 0.1667, 0.4464], ["Si", 0.3333, 0.5, 0.4464], ["Si", 0.5, 0.8333, 0.4464], ["Si", 0.5, 0.3333, 0.4464], ["Si", 0.6667, 0.6667, 0.4464], ["Si", 0.8333, 0.0, 0.4464], ["Si", 0.6667, 0.1667, 0.4464], ["Si", 0.8333, 0.5, 0.4464], ["Si", 0.0, 0.8333, 0.4464], ["Si", 0.0, 0.3333, 0.4464], ["C", 1.0, 0.5, 0.4324], ["C", 0.1667, 0.8333, 0.4324], ["C", 0.0, 0.0, 0.4324], ["C", 0.1667, 0.3333, 0.4324], ["C", 0.3333, 0.6667, 0.4324], ["C", 0.3333, 0.1667, 0.4324], ["C", 0.5, 0.5, 0.4324], ["C", 0.6667, 0.8333, 0.4324], ["C", 0.5, 1.0, 0.4324], ["C", 0.6667, 0.3333, 0.4324], ["C", 0.8333, 0.6667, 0.4324], ["C", 0.8333, 0.1667, 0.4324], ["Si", 1.0, 0.5, 0.3898], ["Si", 0.1667, 0.8333, 0.3898], ["Si", 0.0, 0.0, 0.3898], ["Si", 0.1667, 0.3333, 0.3898], ["Si", 0.3333, 0.6667, 0.3898], ["Si", 0.3333, 0.1667, 0.3898], ["Si", 0.5, 0.5, 0.3898], ["Si", 0.6667, 0.8333, 0.3898], ["Si", 0.5, 1.0, 0.3898], ["Si", 0.6667, 0.3333, 0.3898], ["Si", 0.8333, 0.6667, 0.3898], ["Si", 0.8333, 0.1667, 0.3898], ["C", 0.1667, 0.6667, 0.3756], ["C", 0.3333, 0.0, 0.3756], ["C", 0.1667, 0.1667, 0.3756], ["C", 0.3333, 0.5, 0.3756], ["C", 0.5, 0.8333, 0.3756], ["C", 0.5, 0.3333, 0.3756], ["C", 0.6667, 0.6667, 0.3756], ["C", 0.8333, 0.0, 0.3756], ["C", 0.6667, 0.1667, 0.3756], ["C", 0.8333, 0.5, 0.3756], ["C", 0.0, 0.8333, 0.3756], ["C", 0.0, 0.3333, 0.3756], ["H", 0.1667, 0.6667, 0.3516], ["H", 0.3333, 0.0, 0.3516], ["H", 0.1667, 0.1667, 0.3516], ["H", 0.3333, 0.5, 0.3516], ["H", 0.5, 0.8333, 0.3516], ["H", 0.5, 0.3333, 0.3516], ["H", 0.6667, 0.6667, 0.3516], ["H", 0.8333, 0.0, 0.3516], ["H", 0.6667, 0.1667, 0.3516], ["H", 0.8333, 0.5, 0.3516], ["H", 0.0, 0.8333, 0.3516], ["H", 0.0, 0.3333, 0.3516], ["Si", 0.9939, 0.5057, 0.0008], ["Si", 0.1606, 0.8357, 0.0033], ["Si", 0.9979, 0.9981, 0.0027], ["Si", 0.1597, 0.3364, 0.0002], ["Si", 0.3303, 0.6737, 0.9985], ["Si", 0.3271, 0.1646, 0.0014], ["Si", 0.4917, 0.4986, 0.9996], ["Si", 0.6659, 0.8325, 0.9996], ["Si", 0.4962, 0.9973, 0.9994], ["Si", 0.6615, 0.3314, 0.9997], ["Si", 0.8272, 0.6645, 0.9975], ["Si", 0.8372, 0.1722, 0.9988], ["C", 0.1641, 0.6698, 0.0143], ["C", 0.3324, 0.0015, 0.0151], ["C", 0.1636, 0.17, 0.0147], ["C", 0.3272, 0.5033, 0.0131], ["C", 0.499, 0.8337, 0.0139], ["C", 0.4944, 0.3321, 0.0135], ["C", 0.6602, 0.6643, 0.0136], ["C", 0.8323, 0.0024, 0.0133], ["C", 0.6656, 0.1649, 0.0126], ["C", 0.8259, 0.4979, 0.0144], ["C", 0.9938, 0.8316, 0.0159], ["C", 0.9967, 0.3377, 0.0145], ["Si", 0.1665, 0.667, 0.0568], ["Si", 0.3337, 0.0005, 0.0572], ["Si", 0.1665, 0.1676, 0.0571], ["Si", 0.3324, 0.5012, 0.0561], ["Si", 0.4998, 0.833, 0.0563], ["Si", 0.4994, 0.3335, 0.0565], ["Si", 0.6656, 0.666, 0.0561], ["Si", 0.8328, 0.0004, 0.0565], ["Si", 0.667, 0.1663, 0.056], ["Si", 0.8317, 0.4997, 0.0564], ["Si", 0.9983, 0.8323, 0.0574], ["Si", 0.9991, 0.334, 0.0568], ["C", 0.1667, 0.5, 0.0707], ["C", 0.3333, 0.8333, 0.0707], ["C", 0.1667, 1.0, 0.0707], ["C", 0.3333, 0.3333, 0.0707], ["C", 0.5, 0.6667, 0.0707], ["C", 0.5, 0.1667, 0.0707], ["C", 0.6667, 0.5, 0.0707], ["C", 0.8333, 0.8333, 0.0707], ["C", 0.6667, 1.0, 0.0707], ["C", 0.8333, 0.3333, 0.0707], ["C", 0.0, 0.6667, 0.0707], ["C", 0.0, 0.1667, 0.0707], ["Si", 0.1667, 0.5, 0.1133], ["Si", 0.3333, 0.8333, 0.1133], ["Si", 0.1667, 1.0, 0.1133], ["Si", 0.3333, 0.3333, 0.1133], ["Si", 0.5, 0.6667, 0.1133], ["Si", 0.5, 0.1667, 0.1133], ["Si", 0.6667, 0.5, 0.1133], ["Si", 0.8333, 0.8333, 0.1133], ["Si", 0.6667, 1.0, 0.1133], ["Si", 0.8333, 0.3333, 0.1133], ["Si", 0.0, 0.6667, 0.1133], ["Si", 0.0, 0.1667, 0.1133], ["C", 0.1667, 0.6667, 0.1274], ["C", 0.3333, 0.0, 0.1274], ["C", 0.1667, 0.1667, 0.1274], ["C", 0.3333, 0.5, 0.1274], ["C", 0.5, 0.8333, 0.1274], ["C", 0.5, 0.3333, 0.1274], ["C", 0.6667, 0.6667, 0.1274], ["C", 0.8333, 0.0, 0.1274], ["C", 0.6667, 0.1667, 0.1274], ["C", 0.8333, 0.5, 0.1274], ["C", 0.0, 0.8333, 0.1274], ["C", 0.0, 0.3333, 0.1274], ["Si", 0.1667, 0.6667, 0.1699], ["Si", 0.3333, 0.0, 0.1699], ["Si", 0.1667, 0.1667, 0.1699], ["Si", 0.3333, 0.5, 0.1699], ["Si", 0.5, 0.8333, 0.1699], ["Si", 0.5, 0.3333, 0.1699], ["Si", 0.6667, 0.6667, 0.1699], ["Si", 0.8333, 0.0, 0.1699], ["Si", 0.6667, 0.1667, 0.1699], ["Si", 0.8333, 0.5, 0.1699], ["Si", 0.0, 0.8333, 0.1699], ["Si", 0.0, 0.3333, 0.1699], ["C", 1.0, 0.5, 0.1839], ["C", 0.1667, 0.8333, 0.1839], ["C", 0.0, 0.0, 0.1839], ["C", 0.1667, 0.3333, 0.1839], ["C", 0.3333, 0.6667, 0.1839], ["C", 0.3333, 0.1667, 0.1839], ["C", 0.5, 0.5, 0.1839], ["C", 0.6667, 0.8333, 0.1839], ["C", 0.5, 1.0, 0.1839], ["C", 0.6667, 0.3333, 0.1839], ["C", 0.8333, 0.6667, 0.1839], ["C", 0.8333, 0.1667, 0.1839], ["Si", 1.0, 0.5, 0.2265], ["Si", 0.1667, 0.8333, 0.2265], ["Si", 0.0, 0.0, 0.2265], ["Si", 0.1667, 0.3333, 0.2265], ["Si", 0.3333, 0.6667, 0.2265], ["Si", 0.3333, 0.1667, 0.2265], ["Si", 0.5, 0.5, 0.2265], ["Si", 0.6667, 0.8333, 0.2265], ["Si", 0.5, 1.0, 0.2265], ["Si", 0.6667, 0.3333, 0.2265], ["Si", 0.8333, 0.6667, 0.2265], ["Si", 0.8333, 0.1667, 0.2265], ["C", 0.1667, 0.6667, 0.2407], ["C", 0.3333, 0.0, 0.2407], ["C", 0.1667, 0.1667, 0.2407], ["C", 0.3333, 0.5, 0.2407], ["C", 0.5, 0.8333, 0.2407], ["C", 0.5, 0.3333, 0.2407], ["C", 0.6667, 0.6667, 0.2407], ["C", 0.8333, 0.0, 0.2407], ["C", 0.6667, 0.1667, 0.2407], ["C", 0.8333, 0.5, 0.2407], ["C", 0.0, 0.8333, 0.2407], ["C", 0.0, 0.3333, 0.2407], ["H", 0.1667, 0.6667, 0.2647], ["H", 0.3333, 0.0, 0.2647], ["H", 0.1667, 0.1667, 0.2647], ["H", 0.3333, 0.5, 0.2647], ["H", 0.5, 0.8333, 0.2647], ["H", 0.5, 0.3333, 0.2647], ["H", 0.6667, 0.6667, 0.2647], ["H", 0.8333, 0.0, 0.2647], ["H", 0.6667, 0.1667, 0.2647], ["H", 0.8333, 0.5, 0.2647], ["H", 0.0, 0.8333, 0.2647], ["H", 0.0, 0.3333, 0.2647], ["O", 0.852, 0.1931, 0.6522], ["O", 0.9367, 0.8266, 0.7568], ["O", 0.6172, 0.2748, 0.746], ["O", 0.3474, 0.6401, 0.6549], ["O", 0.7993, 0.4455, 0.9183], ["O", 0.0082, 0.3884, 0.9218], ["Si", 0.914, 0.8114, 0.6827], ["Si", 0.64, 0.3251, 0.9279], ["O", 0.2797, 0.566, 0.7113], ["Si", 0.6647, 0.832, 0.686], ["O", 0.3228, 0.9221, 0.8155], ["O", 0.8284, 0.6654, 0.9626], ["Si", 0.4596, 0.312, 0.8203], ["O", 0.9924, 0.466, 0.6534], ["O", 0.3305, 0.6987, 0.9619], ["O", 0.7206, 0.5485, 0.7628], ["O", 0.3389, 0.4614, 0.9079], ["Si", 0.4772, 0.4809, 0.9278], ["O", 0.4937, 0.0236, 0.8638], ["Si", 0.1347, 0.8293, 0.8994], ["O", 0.3574, 0.2194, 0.6514], ["O", 0.5899, 0.327, 0.8006], ["O", 0.5783, 0.682, 0.8089], ["P", 0.0083, 0.2627, 0.9397], ["O", 0.6051, 0.6378, 0.9195], ["Si", 0.5637, 0.7484, 0.7755], ["O", 0.5226, 0.8332, 0.919], ["O", 0.1246, 0.1241, 0.7632], ["O", 0.663, 0.8418, 0.6503], ["O", 0.2971, 0.8621, 0.9161], ["P", 0.1949, 0.8637, 0.7923], ["O", 0.2939, 0.1338, 0.9636], ["O", 0.327, 0.299, 0.7981], ["O", 0.5652, 0.1369, 0.702], ["O", 0.472, 0.6445, 0.8612], ["O", 0.3802, 0.1717, 0.8414], ["O", 0.1863, 0.5464, 0.8702], ["O", 0.3514, 0.8814, 0.6973], ["O", 0.9892, 0.3222, 0.7003], ["O", 0.1048, 0.9388, 0.8031], ["Si", 0.85, 0.1078, 0.8551], ["P", 0.7767, 0.0476, 0.7906], ["O", 0.533, 0.4676, 0.8396], ["O", 0.639, 0.3071, 0.9637], ["O", 0.6177, 0.33, 0.652], ["Si", 0.4, 0.8433, 0.939], ["O", 0.9955, 0.9668, 0.6549], ["P", 0.6319, 0.1566, 0.8776], ["O", 0.5402, 0.3616, 0.6988], ["O", 0.7362, 0.0931, 0.8812], ["O", 0.8678, 0.1925, 0.9615], ["O", 0.6215, 0.919, 0.7819], ["O", 0.5149, 0.0014, 0.6534], ["Si", 0.1141, 0.4156, 0.8445], ["Si", 0.6992, 0.3926, 0.7719], ["O", 0.3582, 0.4037, 0.6812], ["O", 0.8168, 0.6691, 0.7088], ["Si", 0.0325, 0.5337, 0.7874], ["Si", 0.8605, 0.8527, 0.8781], ["O", 0.1396, 0.333, 0.9631], ["Si", 0.0088, 0.9652, 0.7777], ["O", 0.0225, 0.9988, 0.9654], ["O", 0.2362, 0.3851, 0.7565], ["O", 0.7519, 0.0683, 0.8244], ["O", 0.8783, 0.9783, 0.7934], ["O", 0.4568, 0.4746, 0.9637], ["O", 0.854, 0.6928, 0.6541], ["P", 0.1548, 0.994, 0.9525], ["O", 0.479, 0.9804, 0.9629], ["O", 0.6079, 0.9368, 0.6999], ["O", 0.3196, 0.0954, 0.7056], ["O", 0.8338, 0.1733, 0.7712], ["O", 0.6865, 0.2904, 0.8602], ["O", 0.2122, 0.9058, 0.8673], ["O", 0.1226, 0.326, 0.6519], ["O", 0.2106, 0.89, 0.6535], ["O", 0.2514, 0.385, 0.8489], ["O", 0.1162, 0.5482, 0.7564], ["P", 0.2709, 0.2673, 0.7651], ["O", 0.9953, 0.5241, 0.965], ["O", 0.3858, 0.2682, 0.746], ["O", 0.6788, 0.8414, 0.9633], ["O", 0.6657, 0.742, 0.7505], ["O", 0.2461, 0.8987, 0.7613], ["Si", 0.3806, 0.5649, 0.6841], ["O", 0.5448, 0.6711, 0.6954], ["Si", 0.9645, 0.5154, 0.9293], ["Si", 0.3175, 0.5104, 0.8753], ["O", 0.9685, 0.7975, 0.8848], ["O", 0.9117, 0.9985, 0.8579], ["O", 0.1589, 0.8618, 0.9663], ["O", 0.1449, 0.976, 0.9192], ["O", 0.068, 0.8595, 0.7001], ["Si", 0.2316, 0.9383, 0.6893], ["O", 0.0193, 0.1628, 0.919], ["O", 0.0956, 0.469, 0.8122], ["O", 0.9697, 0.2742, 0.8537], ["O", 0.861, 0.4373, 0.7837], ["O", 0.5161, 0.3604, 0.9173], ["Si", 0.4833, 0.2185, 0.7208], ["O", 0.059, 0.6604, 0.9113], ["O", 0.5946, 0.1695, 0.9112], ["O", 0.087, 0.7001, 0.7995], ["O", 0.5469, 0.5091, 0.648], ["O", 0.3963, 0.6631, 0.7663], ["P", 0.9885, 0.3262, 0.6678], ["Si", 0.349, 0.0076, 0.8479], ["Si", 0.2583, 0.5444, 0.7465], ["O", 0.8259, 0.8921, 0.6969], ["P", 0.582, 0.6303, 0.841], ["O", 0.7899, 0.8861, 0.9067], ["Si", 0.7866, 0.6935, 0.7425], ["P", 0.482, 0.3636, 0.6671], ["O", 0.7304, 0.7195, 0.8549], ["Si", 0.6518, 0.8019, 0.928], ["P", 0.509, 0.9904, 0.688]]}, "structure_after_r2scan": {"lattice_angstrom": [[9.228, 5.328, 0.0], [-9.228, 5.328, 0.0], [0.0, 0.0, 44.465]], "sites_fractional": [["Si", 0.9994, 0.4967, 0.6166], ["Si", 0.1766, 0.8434, 0.6177], ["Si", 0.0007, 0.992, 0.6192], ["Si", 0.1615, 0.3298, 0.6155], ["Si", 0.3379, 0.66, 0.6187], ["Si", 0.3396, 0.1755, 0.6149], ["Si", 0.5105, 0.5032, 0.6123], ["Si", 0.6696, 0.8354, 0.6145], ["Si", 0.5043, 0.9999, 0.6157], ["Si", 0.6611, 0.3338, 0.6165], ["Si", 0.8414, 0.6726, 0.6173], ["Si", 0.8371, 0.1692, 0.615], ["C", 0.1711, 0.6681, 0.6057], ["C", 0.341, 0.0066, 0.6024], ["C", 0.1653, 0.1639, 0.6036], ["C", 0.3348, 0.496, 0.6027], ["C", 0.4987, 0.8305, 0.6024], ["C", 0.5021, 0.3352, 0.599], ["C", 0.6745, 0.6724, 0.601], ["C", 0.838, 0.0021, 0.6027], ["C", 0.6687, 0.1682, 0.6029], ["C", 0.8338, 0.5005, 0.6038], ["C", 0.0073, 0.834, 0.602], ["C", 0.0008, 0.3348, 0.6002], ["Si", 0.1674, 0.6671, 0.561], ["Si", 0.3346, 0.0013, 0.5598], ["Si", 0.1656, 0.1654, 0.5603], ["Si", 0.333, 0.499, 0.5598], ["Si", 0.4989, 0.8322, 0.5598], ["Si", 0.5002, 0.3331, 0.5582], ["Si", 0.6689, 0.668, 0.5592], ["Si", 0.8349, 0.0004, 0.56], ["Si", 0.6669, 0.1671, 0.5599], ["Si", 0.8332, 0.5001, 0.5604], ["Si", 0.0014, 0.8335, 0.5601], ["Si", 0.9999, 0.3334, 0.5589], ["C", 0.1667, 0.5, 0.5456], ["C", 0.3333, 0.8333, 0.5456], ["C", 0.1667, 1.0, 0.5456], ["C", 0.3333, 0.3333, 0.5456], ["C", 0.5, 0.6667, 0.5456], ["C", 0.5, 0.1667, 0.5456], ["C", 0.6667, 0.5, 0.5456], ["C", 0.8333, 0.8333, 0.5456], ["C", 0.6667, 1.0, 0.5456], ["C", 0.8333, 0.3333, 0.5456], ["C", 0.0, 0.6667, 0.5456], ["C", 0.0, 0.1667, 0.5456], ["Si", 0.1667, 0.5, 0.5031], ["Si", 0.3333, 0.8333, 0.5031], ["Si", 0.1667, 1.0, 0.5031], ["Si", 0.3333, 0.3333, 0.5031], ["Si", 0.5, 0.6667, 0.5031], ["Si", 0.5, 0.1667, 0.5031], ["Si", 0.6667, 0.5, 0.5031], ["Si", 0.8333, 0.8333, 0.5031], ["Si", 0.6667, 1.0, 0.5031], ["Si", 0.8333, 0.3333, 0.5031], ["Si", 0.0, 0.6667, 0.5031], ["Si", 0.0, 0.1667, 0.5031], ["C", 0.1667, 0.6667, 0.4889], ["C", 0.3333, 0.0, 0.4889], ["C", 0.1667, 0.1667, 0.4889], ["C", 0.3333, 0.5, 0.4889], ["C", 0.5, 0.8333, 0.4889], ["C", 0.5, 0.3333, 0.4889], ["C", 0.6667, 0.6667, 0.4889], ["C", 0.8333, 0.0, 0.4889], ["C", 0.6667, 0.1667, 0.4889], ["C", 0.8333, 0.5, 0.4889], ["C", 0.0, 0.8333, 0.4889], ["C", 0.0, 0.3333, 0.4889], ["Si", 0.1667, 0.6667, 0.4464], ["Si", 0.3333, 0.0, 0.4464], ["Si", 0.1667, 0.1667, 0.4464], ["Si", 0.3333, 0.5, 0.4464], ["Si", 0.5, 0.8333, 0.4464], ["Si", 0.5, 0.3333, 0.4464], ["Si", 0.6667, 0.6667, 0.4464], ["Si", 0.8333, 0.0, 0.4464], ["Si", 0.6667, 0.1667, 0.4464], ["Si", 0.8333, 0.5, 0.4464], ["Si", 0.0, 0.8333, 0.4464], ["Si", 0.0, 0.3333, 0.4464], ["C", 1.0, 0.5, 0.4324], ["C", 0.1667, 0.8333, 0.4324], ["C", 0.0, 0.0, 0.4324], ["C", 0.1667, 0.3333, 0.4324], ["C", 0.3333, 0.6667, 0.4324], ["C", 0.3333, 0.1667, 0.4324], ["C", 0.5, 0.5, 0.4324], ["C", 0.6667, 0.8333, 0.4324], ["C", 0.5, 1.0, 0.4324], ["C", 0.6667, 0.3333, 0.4324], ["C", 0.8333, 0.6667, 0.4324], ["C", 0.8333, 0.1667, 0.4324], ["Si", 1.0, 0.5, 0.3898], ["Si", 0.1667, 0.8333, 0.3898], ["Si", 0.0, 0.0, 0.3898], ["Si", 0.1667, 0.3333, 0.3898], ["Si", 0.3333, 0.6667, 0.3898], ["Si", 0.3333, 0.1667, 0.3898], ["Si", 0.5, 0.5, 0.3898], ["Si", 0.6667, 0.8333, 0.3898], ["Si", 0.5, 1.0, 0.3898], ["Si", 0.6667, 0.3333, 0.3898], ["Si", 0.8333, 0.6667, 0.3898], ["Si", 0.8333, 0.1667, 0.3898], ["C", 0.1667, 0.6667, 0.3756], ["C", 0.3333, 0.0, 0.3756], ["C", 0.1667, 0.1667, 0.3756], ["C", 0.3333, 0.5, 0.3756], ["C", 0.5, 0.8333, 0.3756], ["C", 0.5, 0.3333, 0.3756], ["C", 0.6667, 0.6667, 0.3756], ["C", 0.8333, 0.0, 0.3756], ["C", 0.6667, 0.1667, 0.3756], ["C", 0.8333, 0.5, 0.3756], ["C", 0.0, 0.8333, 0.3756], ["C", 0.0, 0.3333, 0.3756], ["H", 0.1667, 0.6667, 0.3516], ["H", 0.3333, 0.0, 0.3516], ["H", 0.1667, 0.1667, 0.3516], ["H", 0.3333, 0.5, 0.3516], ["H", 0.5, 0.8333, 0.3516], ["H", 0.5, 0.3333, 0.3516], ["H", 0.6667, 0.6667, 0.3516], ["H", 0.8333, 0.0, 0.3516], ["H", 0.6667, 0.1667, 0.3516], ["H", 0.8333, 0.5, 0.3516], ["H", 0.0, 0.8333, 0.3516], ["H", 0.0, 0.3333, 0.3516], ["Si", 0.9944, 0.5028, 0.0008], ["Si", 0.1612, 0.8332, 0.0034], ["Si", 0.9986, 0.9957, 0.0025], ["Si", 0.1602, 0.3334, 0.0003], ["Si", 0.3312, 0.6711, 0.9988], ["Si", 0.328, 0.1626, 0.0014], ["Si", 0.4927, 0.4959, 0.9998], ["Si", 0.6664, 0.8302, 0.9998], ["Si", 0.497, 0.9951, 0.9995], ["Si", 0.6627, 0.3295, 0.9997], ["Si", 0.8279, 0.6623, 0.9975], ["Si", 0.8374, 0.1698, 0.9991], ["C", 0.1645, 0.6674, 0.0142], ["C", 0.3331, 0.9995, 0.015], ["C", 0.1642, 0.168, 0.0146], ["C", 0.328, 0.5009, 0.0129], ["C", 0.4999, 0.8319, 0.014], ["C", 0.4957, 0.3301, 0.0134], ["C", 0.6608, 0.6623, 0.0135], ["C", 0.8329, 0.0003, 0.0132], ["C", 0.666, 0.1632, 0.0126], ["C", 0.8267, 0.496, 0.0143], ["C", 0.9945, 0.8297, 0.0159], ["C", 0.9974, 0.3356, 0.0145], ["Si", 0.1664, 0.6667, 0.0568], ["Si", 0.3338, 0.0002, 0.0571], ["Si", 0.1665, 0.1672, 0.057], ["Si", 0.3324, 0.5008, 0.0561], ["Si", 0.4999, 0.8326, 0.0564], ["Si", 0.4995, 0.3328, 0.0564], ["Si", 0.6655, 0.6654, 0.056], ["Si", 0.8331, 0.0, 0.0564], ["Si", 0.6671, 0.1659, 0.056], ["Si", 0.8317, 0.4992, 0.0563], ["Si", 0.9982, 0.8319, 0.0573], ["Si", 0.9992, 0.3336, 0.0567], ["C", 0.1667, 0.5, 0.0707], ["C", 0.3333, 0.8333, 0.0707], ["C", 0.1667, 1.0, 0.0707], ["C", 0.3333, 0.3333, 0.0707], ["C", 0.5, 0.6667, 0.0707], ["C", 0.5, 0.1667, 0.0707], ["C", 0.6667, 0.5, 0.0707], ["C", 0.8333, 0.8333, 0.0707], ["C", 0.6667, 1.0, 0.0707], ["C", 0.8333, 0.3333, 0.0707], ["C", 0.0, 0.6667, 0.0707], ["C", 0.0, 0.1667, 0.0707], ["Si", 0.1667, 0.5, 0.1133], ["Si", 0.3333, 0.8333, 0.1133], ["Si", 0.1667, 1.0, 0.1133], ["Si", 0.3333, 0.3333, 0.1133], ["Si", 0.5, 0.6667, 0.1133], ["Si", 0.5, 0.1667, 0.1133], ["Si", 0.6667, 0.5, 0.1133], ["Si", 0.8333, 0.8333, 0.1133], ["Si", 0.6667, 1.0, 0.1133], ["Si", 0.8333, 0.3333, 0.1133], ["Si", 0.0, 0.6667, 0.1133], ["Si", 0.0, 0.1667, 0.1133], ["C", 0.1667, 0.6667, 0.1274], ["C", 0.3333, 0.0, 0.1274], ["C", 0.1667, 0.1667, 0.1274], ["C", 0.3333, 0.5, 0.1274], ["C", 0.5, 0.8333, 0.1274], ["C", 0.5, 0.3333, 0.1274], ["C", 0.6667, 0.6667, 0.1274], ["C", 0.8333, 0.0, 0.1274], ["C", 0.6667, 0.1667, 0.1274], ["C", 0.8333, 0.5, 0.1274], ["C", 0.0, 0.8333, 0.1274], ["C", 0.0, 0.3333, 0.1274], ["Si", 0.1667, 0.6667, 0.1699], ["Si", 0.3333, 0.0, 0.1699], ["Si", 0.1667, 0.1667, 0.1699], ["Si", 0.3333, 0.5, 0.1699], ["Si", 0.5, 0.8333, 0.1699], ["Si", 0.5, 0.3333, 0.1699], ["Si", 0.6667, 0.6667, 0.1699], ["Si", 0.8333, 0.0, 0.1699], ["Si", 0.6667, 0.1667, 0.1699], ["Si", 0.8333, 0.5, 0.1699], ["Si", 0.0, 0.8333, 0.1699], ["Si", 0.0, 0.3333, 0.1699], ["C", 1.0, 0.5, 0.1839], ["C", 0.1667, 0.8333, 0.1839], ["C", 0.0, 0.0, 0.1839], ["C", 0.1667, 0.3333, 0.1839], ["C", 0.3333, 0.6667, 0.1839], ["C", 0.3333, 0.1667, 0.1839], ["C", 0.5, 0.5, 0.1839], ["C", 0.6667, 0.8333, 0.1839], ["C", 0.5, 1.0, 0.1839], ["C", 0.6667, 0.3333, 0.1839], ["C", 0.8333, 0.6667, 0.1839], ["C", 0.8333, 0.1667, 0.1839], ["Si", 1.0, 0.5, 0.2265], ["Si", 0.1667, 0.8333, 0.2265], ["Si", 0.0, 0.0, 0.2265], ["Si", 0.1667, 0.3333, 0.2265], ["Si", 0.3333, 0.6667, 0.2265], ["Si", 0.3333, 0.1667, 0.2265], ["Si", 0.5, 0.5, 0.2265], ["Si", 0.6667, 0.8333, 0.2265], ["Si", 0.5, 1.0, 0.2265], ["Si", 0.6667, 0.3333, 0.2265], ["Si", 0.8333, 0.6667, 0.2265], ["Si", 0.8333, 0.1667, 0.2265], ["C", 0.1667, 0.6667, 0.2407], ["C", 0.3333, 0.0, 0.2407], ["C", 0.1667, 0.1667, 0.2407], ["C", 0.3333, 0.5, 0.2407], ["C", 0.5, 0.8333, 0.2407], ["C", 0.5, 0.3333, 0.2407], ["C", 0.6667, 0.6667, 0.2407], ["C", 0.8333, 0.0, 0.2407], ["C", 0.6667, 0.1667, 0.2407], ["C", 0.8333, 0.5, 0.2407], ["C", 0.0, 0.8333, 0.2407], ["C", 0.0, 0.3333, 0.2407], ["H", 0.1667, 0.6667, 0.2647], ["H", 0.3333, 0.0, 0.2647], ["H", 0.1667, 0.1667, 0.2647], ["H", 0.3333, 0.5, 0.2647], ["H", 0.5, 0.8333, 0.2647], ["H", 0.5, 0.3333, 0.2647], ["H", 0.6667, 0.6667, 0.2647], ["H", 0.8333, 0.0, 0.2647], ["H", 0.6667, 0.1667, 0.2647], ["H", 0.8333, 0.5, 0.2647], ["H", 0.0, 0.8333, 0.2647], ["H", 0.0, 0.3333, 0.2647], ["O", 0.8533, 0.1909, 0.6523], ["O", 0.9469, 0.8136, 0.7564], ["O", 0.624, 0.2602, 0.7454], ["O", 0.35, 0.6354, 0.6552], ["O", 0.8037, 0.4402, 0.9176], ["O", 0.0101, 0.3811, 0.9217], ["Si", 0.9178, 0.808, 0.682], ["Si", 0.6448, 0.3194, 0.9276], ["O", 0.2848, 0.5564, 0.7116], ["Si", 0.6676, 0.8252, 0.686], ["O", 0.3279, 0.8956, 0.8169], ["O", 0.8298, 0.6622, 0.9626], ["Si", 0.4685, 0.2979, 0.8203], ["O", 0.9923, 0.4634, 0.6535], ["O", 0.3332, 0.6945, 0.9621], ["O", 0.7399, 0.5349, 0.7616], ["O", 0.3415, 0.4521, 0.9084], ["Si", 0.48, 0.4726, 0.9283], ["O", 0.4975, 0.0091, 0.8648], ["Si", 0.1405, 0.8228, 0.9], ["O", 0.3595, 0.2134, 0.6516], ["O", 0.5977, 0.3161, 0.7999], ["O", 0.5865, 0.6542, 0.8087], ["P", 0.0081, 0.2553, 0.9399], ["O", 0.6064, 0.6301, 0.9199], ["Si", 0.5704, 0.7257, 0.7762], ["O", 0.5252, 0.8267, 0.919], ["O", 0.1347, 0.1074, 0.7655], ["O", 0.6652, 0.8368, 0.6504], ["O", 0.3026, 0.8595, 0.9166], ["P", 0.201, 0.837, 0.7933], ["O", 0.2955, 0.131, 0.9634], ["O", 0.3378, 0.2936, 0.7986], ["O", 0.5697, 0.1305, 0.7006], ["O", 0.4781, 0.6279, 0.8607], ["O", 0.3855, 0.1522, 0.8397], ["O", 0.1945, 0.5352, 0.8688], ["O", 0.3534, 0.8737, 0.6967], ["O", 0.9898, 0.3202, 0.7003], ["O", 0.1121, 0.914, 0.8034], ["Si", 0.8559, 0.0949, 0.856], ["P", 0.7849, 0.0252, 0.7912], ["O", 0.5412, 0.448, 0.8415], ["O", 0.6425, 0.3041, 0.9635], ["O", 0.6186, 0.326, 0.652], ["Si", 0.4047, 0.8389, 0.9394], ["O", 0.9947, 0.9612, 0.6548], ["P", 0.6365, 0.1445, 0.8777], ["O", 0.5421, 0.3548, 0.6991], ["O", 0.7399, 0.0803, 0.8815], ["O", 0.868, 0.1881, 0.9615], ["O", 0.6282, 0.8946, 0.7841], ["O", 0.5168, 0.9934, 0.653], ["Si", 0.1208, 0.3977, 0.8446], ["Si", 0.7089, 0.3765, 0.7714], ["O", 0.3615, 0.397, 0.6812], ["O", 0.8233, 0.662, 0.7077], ["Si", 0.0375, 0.5099, 0.7878], ["Si", 0.8641, 0.8398, 0.8788], ["O", 0.1396, 0.3261, 0.9631], ["Si", 0.0174, 0.9462, 0.7788], ["O", 0.0245, 0.9945, 0.9651], ["O", 0.2396, 0.3656, 0.7555], ["O", 0.7632, 0.0568, 0.8245], ["O", 0.8869, 0.9566, 0.7953], ["O", 0.4571, 0.4668, 0.9639], ["O", 0.8566, 0.6886, 0.6536], ["P", 0.1573, 0.9906, 0.9524], ["O", 0.4826, 0.9767, 0.963], ["O", 0.6088, 0.9286, 0.6998], ["O", 0.3247, 0.088, 0.7057], ["O", 0.8405, 0.1441, 0.77], ["O", 0.6901, 0.2749, 0.8592], ["O", 0.215, 0.8938, 0.8674], ["O", 0.1239, 0.3248, 0.6521], ["O", 0.2129, 0.8862, 0.6532], ["O", 0.2566, 0.3663, 0.8501], ["O", 0.122, 0.5303, 0.7568], ["P", 0.2785, 0.2531, 0.7659], ["O", 0.9948, 0.5167, 0.9649], ["O", 0.3937, 0.2526, 0.7472], ["O", 0.6802, 0.8373, 0.9634], ["O", 0.6728, 0.722, 0.751], ["O", 0.2542, 0.8682, 0.7624], ["Si", 0.3842, 0.5584, 0.6839], ["O", 0.5483, 0.6645, 0.6954], ["Si", 0.9683, 0.5089, 0.9292], ["Si", 0.3232, 0.4973, 0.8753], ["O", 0.9729, 0.7867, 0.886], ["O", 0.9174, 0.9852, 0.8585], ["O", 0.1607, 0.8583, 0.9662], ["O", 0.1504, 0.9727, 0.9191], ["O", 0.0717, 0.8567, 0.6997], ["Si", 0.2347, 0.9324, 0.689], ["O", 0.0166, 0.1543, 0.9192], ["O", 0.1024, 0.4415, 0.8114], ["O", 0.9756, 0.2609, 0.8551], ["O", 0.8663, 0.4117, 0.7842], ["O", 0.5205, 0.354, 0.9169], ["Si", 0.4899, 0.2105, 0.7204], ["O", 0.0685, 0.6529, 0.9114], ["O", 0.6019, 0.1641, 0.9111], ["O", 0.0912, 0.6742, 0.8011], ["O", 0.5489, 0.5044, 0.6483], ["O", 0.4029, 0.6401, 0.767], ["P", 0.9893, 0.3244, 0.6678], ["Si", 0.3537, 0.9899, 0.8479], ["Si", 0.2638, 0.5273, 0.7467], ["O", 0.8279, 0.8848, 0.6972], ["P", 0.5895, 0.6107, 0.8415], ["O", 0.7912, 0.8749, 0.9067], ["Si", 0.7974, 0.6802, 0.7419], ["P", 0.4854, 0.3575, 0.6671], ["O", 0.7372, 0.7045, 0.8555], ["Si", 0.6537, 0.7946, 0.9284], ["P", 0.5112, 0.9824, 0.6875]]}, "definitions": "The barrier for holes is the channel's valence edge less the insulator's, and that for electrons is the insulator's conduction edge less the channel's. By our own rule, the glass's valence edge passes over one filled level for every 20 anions, which in oxides usually puts it 0.2 to 0.7 eV under the highest, and with nitrogen can put it further. Its conduction edge passes over up to as many empty levels that are spread over fewer than ten atoms.", "run_times": ["r²SCAN and HSE06 on the channel's crystal (8 atoms): 8 s on 16 vCPUs (Intel Xeon).", "melt, quench and vibrations of the glass with PET-MAD, 6 runs (107 atoms): 1,689 to 2,292 s each on 4 vCPUs (AMD EPYC).", "r²SCAN relaxation of the glass in the DFT code, 6 runs (107 atoms): 137 to 376 s each on 16 vCPUs (AMD EPYC).", "levels of the glass in the DFT code, once with HSE06 and twice with dielectric-dependent PBE0, 6 runs (107 atoms): 205 to 397 s each on 16 vCPUs (AMD EPYC, Intel Xeon).", "melt and quench of the insulator on the channel with PET-MAD, 10 runs (284 atoms): 713 to 10,045 s each on 16 vCPUs (AMD EPYC, Intel Xeon).", "r²SCAN relaxation of the stack in the DFT code, 10 runs (380 atoms): 140 to 341 s each on 16 vCPUs (AMD EPYC, Intel Xeon)."]}